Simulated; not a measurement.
{"film": "Ni", "face": "Ni(111)", "precursor": "Ni(Me-amd)2", "co_reactants": ["O2", "NH3"], "abbreviations": {"HMe-amd": "N,N'-dimethylacetamidine, C4H10N2", "Me-amd": "N,N'-dimethylacetamidinate, C4H9N2"}, "about": "A calculated cycle of thermal atomic layer deposition (ALD), in growth on one face of the film itself, so it says nothing of nucleation on another material. Its values are calculated, and use a measurement only where they say so. The precursor and the process may never have been tried, and volatility wasn't calculated. * marks an adsorbed species, (g) a gas and (s) a solid. Formulas show which atoms are joined, and no multiple bonds.", "caveat": "In rev-vdW-DF2's tests of this slab with Cl, CO and an adatom, a finer k-mesh than the energies' moved an energy of adsorption by up to 0.01 eV (0.8%), a wider cell (where the site was the same) by 0.007 eV (0.4%), and more held layers by 0.01 eV (0.6%), where the percentages are of those energies' mean size. r²SCAN+rVV10 makes the clean slab a stronger magnet than rev-vdW-DF2 does (0.81 μB an atom against 0.65), and can stand apart on it: counted from CH₄ and H₂, it puts a C atom 0.48 eV higher, against at most 0.13 on the pure metals without spin.", "series": ["Thermal ALD on Ni(111) with O2 and then NH3, in which the metal's precursor changes", "Thermal ALD on Ni(111) from Ni(Me-amd)2, in which the co-reactant changes", "Thermal ALD from Ni(Me-amd)2 and O2 and then NH3, in which the film or its face changes"], "conditions": "Ni(Me-amd)2 at 10 Pa for 2 s, then O2 at 100 Pa for 10 s, then NH3 at 100 Pa for 10 s, each followed by 5 s in vacuum.", "method": {"slab": "The slab was cut from the crystal at rev-vdW-DF2's lattice (a = 3.497 Å), and is 6.1 Å thick, with its lowest 50% of atoms held. It's a magnet in rev-vdW-DF2, with up to 0.7 μB on an atom, and the learned potentials that proposed its structures take no spin.", "dft": "Plane-wave PAW DFT in our DFT code. Each adsorbed fragment and each step was calculated alone on a slab about 11 to 14 Å wide. Learned potentials proposed poses and paths, and rev-vdW-DF2 gave the structures and the adsorbates' harmonic vibrations. r²SCAN+rVV10, optB88-vdW and RPBE are single points on those. optB88-vdW is close kin to rev-vdW-DF2, so their agreement shows little. RPBE has no dispersion, and can leave a molecule unbound on those structures, which acts as a false barrier to its landing, so its kinetics means little for bulky precursors.", "network": "The steps were listed by rule: the loss of each ligand, the scissions of small fragments, chosen transfers of H and of ligands, and the ways to volatile products. A step outside that list may be faster. A metal complex or silane that any of our cycles doses is taken only in the pose in which it lands, even where a step makes it on the face. Some have a form that is lower by 0.2 to about 2 eV, so such a step can be far too slow. A larger ligand breaks down only by the one or two routes that a rough search with the learned potential PET-MAD found easiest, and takes H in one order. That choice matters: for one Ru precursor, adding other cycles' carbon fragments cut the growth 7 to 600 times, and the precursor's own deposition thousands of times.", "rates": "Harmonic transition-state theory, on the adsorbates' own modes less a saddle's lowest, with those under 50 cm⁻¹ raised to that, and ideal gases with their full entropy. There's no tunnelling, and equivalent paths count once. Diffusion and a molecule's landing in its adsorbed state are assumed to have no barrier. An atom joins or leaves a solid, with no barrier, as a bare adatom. On a flat face a lone one usually lies well above the solid, so the last ligand may leave more easily at a real step or island. A metal atom can also do so with one of the face's O, as at a kink, and in a further run with one halogen. Either can give etching, which may or may not be real. Where DFT's layers of a compound film's own elements, or of Al or Zn, gather into islands, atoms also pass straight between those and the solids, which can speed etching as well as growth, though a step's values are a lone adatom's. Other atoms first have to leave theirs.", "simulation": "Our own mean-field rate equations, with 15 sites a nm² and nothing fitted to measurements, ran from the clean face for up to 100 cycles. Residues can go on building up for thousands, so even a growth that isn't marked as still changing may later fall, or stop. By-products never return, one with a metal, Si or B but no C or H leaves no faster than its vapour pressure in that functional allows (where it isn't also a reactant, and the calculated solids and 100 Pa of O2 can make it up; RPBE's is often many powers of ten above the others', and can give false etching), and the face keeps its structure. In a cycle, residues stay on top and block the face, and a solid that their chemical potentials favour is only noted. The precursor was also run by itself, on the steps that all its cycles on this face share, and once more with its metal's carbides, nitrides, oxides and phosphides free to grow and one atomic layer of the film within reach. Any carbon of its own can also become graphite, with no barrier, in a third such run, and in no other. In those three its own O, and its N except on a nitride, are crowded as its other fragments are. No other solid has a surface of its own, so the model can miss the growth of an oxide that ends a real window. The cycles ended sooner only where they repeated exactly, or were very slow to integrate. Any others are marked as still changing if their deposit varied by over 5% plus 0.005 atoms a nm² in the last 30, unless they swing. A swing's mean can depend on the time steps. Bare foreign adatoms that are under 1e-20 a site name no solid, unless the face also holds islands of them, or bare carbon chains.", "crowding": "A fragment's binding weakens as in DFT's layers of it, or of one with the same two or more atoms other than H, and steeply beyond the densest, which a small cell can make too sharp for a large ligand. Any other, and NH3, is raised by the layer's spreading pressure times its van der Waals footprint, and if it's volatile by at most its binding. Any attraction in DFT's layers is left out, unless single atoms gather into islands. A gas with a calculated vapour pressure counts as volatile above 1e-4 Pa, a sharp switch that can itself start or stop the growth. Only this cycle's own layers lend their curves, so another cycle on this face may crowd the same fragment differently. A molecule that may lie on top of the layer takes almost no room, so one that evaporates slowly can pile up past a layer. A metal complex's saddle is raised as its reactants are, and any other by the mean of its two sides. There are no hydrogen bonds between unlike species, so NH3 and H2O are hindered too much. In 5678 of our rev-vdW-DF2 calculations of a fragment or a saddle in a layer of another, made after this rule was chosen, the mean rise was 0.52 eV, and 0.80 eV by this rule, whose mean error was 0.50 eV (77% of the rises' mean size). 40% of those layers were of O, CO, Cl or F, and 75% on pure metals. A full layer can jam, since a step's products need their whole size in it, which can give a false lack of growth. Growth can be very sensitive to those sizes: making one residue 7% smaller cut one cycle's a hundredfold, and giving fragments that differ only in H their own sizes, in place of one, moved some onsets by over 200 K, in several functionals alike. The model also assumes that H crowds only H, that bare metal atoms crowd only each other, that a co-reactant's own O, N, halogen, Si, B, Al or Zn species crowd only each other (but for O beside a halide or oxide precursor), and that all the rest crowd each other. In DFT's layers those groups do crowd each other. The assumption stands in for a real layer's defects and for reactions on top of it, so the groups' amounts can add up to more than a real face holds. One further run has a single group. Where a layer was calculated in two cells, and its lone fragment binds more strongly in the wider one than in the narrower, that gain is left out, as is any smaller repulsion."}, "checks_against_measurements": ["This model missed our pass mark against published processes (70% of each outcome right, and temperatures within 50 K, better than guessing their median and 75% in order). So did an earlier version, whose cases guided its changes. It ran at its own doses, on flat faces, and is fitted to no case, but wasn't built blind to any. Growth counted, self-limited or not, at any temperature that the paper tried, unless one foreign solid stayed favoured. The figures are rev-vdW-DF2's. Its new cases are too few for a pass. Of 6 processes that grew the metal, it grew it in 3, but all of those are just old cases with one more dose. In 6 that grew an oxide or a nitride, it grew no metal, but nothing else either. For 7 precursors, its temperatures of decomposition were a mean 219 K from the published ones (42% of the absolute temperature; +162 K with its sign), or 120 K (23%; +40 K) if their carbon can become graphite, against 85 K for guessing their median. Many of the published ones are only upper bounds, and one is disputed. On the old cases, which are no test of the changes, it grew the metal in 19 of the 24 that did (RPBE in 4, and rev-vdW-DF2 in 2 if every adsorbate crowds every other), and wrongly in 3 of the 11 that didn't. It was off by 78 K (16%; +58 K) in 18 lowest reported temperatures of growth, against 47 K for guessing, and by 267 K (50%; +255 K) in 8 of decomposition, or 126 K (24%; +37 K) with graphite, against 86 K. Temperatures outside 50 to 650 °C count as those ends, and without graphite 9 of the 15 precursors didn't decompose below 650 °C. Most of the processes that grew the metal burn the ligands of Ru, Rh or Ir, and none confirms the model's growth from a chloride, or of a silicide or an aluminide.", "The model also missed our pass mark on published processes for Co, Cu, Ni, Pt, W and four nitrides, with no silicide or aluminide among them. They were listed beforehand, but the model was then changed after runs on closely related cycles, and a few weren't calculated. In rev-vdW-DF2 it grew the metal in 13 of 15 that did (7 if every adsorbate crowds every other, and 4 in RPBE), though two of those were only a Cu precursor's own decomposition. The count stayed at 13 until more of nitrogen's steps were added, which made it 14, but that came after these results had been seen, so the gain is no test. It grew the metal in just 2 of 12 more that had been set aside as poorer tests. It grew a conducting nitride in 2 of 10 that did, and only from 450 °C. Of 28 that gave an oxide, another nitride or nothing, it wrongly grew the conductor in 11 (4 with that crowding), and nothing in 14. With O₂ or O₃ as the only co-reactant, all 12 processes of Co, Cu, Ni and W really gave oxides, but it gave the metal in 7. It was off by a mean 122 K (23% of the absolute temperature; +89 K with its sign) in 11 lowest reported temperatures of growth, most of all on the nitrides, against 79 K for guessing their median. In 11 temperatures of decomposition, many only bounds and none on Cu or Ni, it was off by 264 K (51%; +264 K), or 135 K (26%; +84 K) with graphite, against 66 K. Those figures count as 650 °C the 2 that didn't grow below that, and the 7 that didn't decompose (1 with graphite).", "Against the tabulated enthalpies of 26 whole reactions of 12 precursors (halides, carbonyls and RuO₄), for each molecule of precursor, the mean absolute error was 1.57 eV (47% of the mean size) in rev-vdW-DF2, 1.59 (47%) in r²SCAN+rVV10, 1.94 (57%) in optB88-vdW and 1.76 (52%) in RPBE. Every one was too far uphill in every method, so the methods' spread doesn't show this error. VASP repeated three of them in all but RPBE, and was a further 0.05 to 0.36 eV uphill (2% to 13% of the error). In rev-vdW-DF2, 93 differences between them of over 0.3 eV (5.1 on average) were 15% off, and 95% had the right sign. So rev-vdW-DF2 missed our pass mark (0.5 eV and 15%). For 3 that burn two precursors' ligands, the mean absolute error was 5.53 eV (8.9% of the mean size) in rev-vdW-DF2, 4.46 (7.1%) in r²SCAN+rVV10, 5.67 (9.1%) in optB88-vdW and 4.88 (7.8%) in RPBE. So rev-vdW-DF2 missed our pass mark (the same).", "Against 15 barriers of small molecules on Ru, Rh, Ir and NiAl, derived from measurements (three are those of functionals that match molecular beams, one of them RPBE), the mean absolute error was 0.41 eV (46% of the mean size) in rev-vdW-DF2, 0.50 (55%) in r²SCAN+rVV10, 0.35 (39%) in optB88-vdW and 0.16 (18%) in RPBE. On average rev-vdW-DF2 put the 7 from the gas 0.56 eV (77%) too low, the 5 splittings on the surface 0.29 eV (31%) too low and the 3 recombinations 0.28 eV (22%) too high. In rev-vdW-DF2, 29 differences between them of over 0.2 eV (0.87 on average) were 58% off, and 86% had the right sign. So rev-vdW-DF2 missed our pass mark (0.2 eV and 25%, with differences under 50% off and 85% right in sign). RPBE met it. Trends between faces are barely tested. No measured case had a halogen, a precursor or a large ligand, or was on Mo or a silicide.", "Against 9 binding energies of H, O and small molecules on Ru, Rh and Ir, derived from measurements, the mean absolute error was 0.33 eV (29% of the mean size) in rev-vdW-DF2, 0.49 (43%) in r²SCAN+rVV10, 0.33 (29%) in optB88-vdW and 0.29 (25%) in RPBE. In rev-vdW-DF2, all of them were too strong. RPBE's error is mostly that of NH₃ and two alkanes, which it binds too weakly or not at all. In rev-vdW-DF2, 7 differences between them of over 0.2 eV (0.61 on average) were 25% off, and 100% had the right sign. So rev-vdW-DF2 missed our pass mark (0.2 eV and 25%, with differences under 50% off and 85% right in sign). Trends between faces are barely tested. No measured case had a halogen, a precursor or a large ligand, or was on Mo or a compound."], "this_network": {"fragments": 98, "steps": {"with a saddle": 191, "with an estimated top": 1}, "layers": 17}, "how_steps_are_given": "Each functional's list is the reaction energy and the barrier (electronic, in eV), and log10 of the rate constant per second at 200, 300 and 400 °C. All are for the bare face, and count from reactants that lie apart, so crowding changes them. A rate is the constant times each reactant's coverage, and a landing's is for one site at its dose's pressure. The bonds and the prefactor are rev-vdW-DF2's, and the prefactor goes with the electronic barrier at 300 °C. The lists of fastest steps rank only scissions, chosen transfers and desorption, and not additions or most other reverse steps, which may be faster.", "cycle": {"simulation": "rev-vdW-DF2's at 275 °C", "outcome": "self-limited growth", "its last cycle's balance for each Ni atom, to two figures, without traces but with side reactions, which an endless supply of gas can make huge": "Ni(Me-amd)2(g) + 4.4 O2(g) → Ni(s) + 0.16 CH2CO(g) + 3.2 CO2(g) + 4 HCN(g) + 0.51 CO(g) + 5 H2(g) + 1.9 H2O(g)", "route": "One closed route along that cycle's net flows, for one unit of Ni. Others run beside it, so its net reaction needn't be the balance. On balance this route takes up no NH3.", "net": {"reaction": "Ni(Me-amd)2(g) + 4 O2(g) → Ni(s) + 4 CO2(g) + 4 HCN(g) + 7 H2(g)", "electronic energy, and free energy at 200, 300 and 400 °C with each gas at 1 bar, in eV": {"rev-vdW-DF2": [-9.07, -16.86, -18.15, -19.46], "r²SCAN+rVV10": [-7.93, -15.72, -17.01, -18.32], "optB88-vdW": [-9.41, -17.21, -18.5, -19.81], "RPBE": [-10.1, -17.89, -19.19, -20.5]}, "agreement": "The functionals agree on the sign at 300 °C, where they differ by up to 2.18 eV, or 12% of its mean size.", "by_other_methods": {"about": "Enthalpy at 298 K, partly from measurement. The gases and the solid's free atoms are in each method, in Gaussians, with rev-vdW-DF2's vibrations. The atoms condense by their elements' measured enthalpies of sublimation (CRC Handbook, 2000), and a compound forms from its elements in rev-vdW-DF2. It has no spin–orbit coupling, whose lowering of a heavy atom would put deposition further downhill. No rate or simulation uses it. Against the tabulated enthalpies of 12 reductions of gaseous halides and oxides by H₂, the mean absolute error was 0.46 eV (20% of the mean size) in ωB97M-V, 0.55 (23%) in ωB97M(2) and 0.35 (15%) in CCSD(T). So ωB97M-V missed our pass mark (0.5 eV and 15%). On the 26 reactions by which the slabs' methods were checked, the mean absolute error was 0.72 eV (21% of the mean size) in ωB97M-V, 0.85 (25%) in ωB97M(2) and 0.32 (9.4%) in CCSD(T). On the 3 that burn ligands, the mean absolute error was 1.68 eV (2.7% of the mean size) in ωB97M-V, 1.68 (2.7%) in ωB97M(2) and 0.32 (2.1%) in CCSD(T) (on the 1 that gave a value). No scored case had Rh or Ir. The double hybrid ωB97M(2) can break down on Ni and Co complexes: it gives 4.0 eV for Ni(CO)4 → Ni + 4 CO, over twice CCSD(T)'s 1.9. No scored case had Co.", "enthalpy_at_25_°C_eV": {"CCSD(T)": -11.97, "ωB97M-V": -11.61, "ωB97M(2)": -11.19}}}, "doses": [{"dose": "Ni(Me-amd)2", "sum": "Ni(Me-amd)2(g) + 4 O* → Ni(s) + 2 CO2(g) + 4 HCN(g) + 13/2 H2(g) + CHC*", "steps": [{"step": "Ni(Me-amd)2(g) → Ni(Me-amd)2*", "rev-vdW-DF2": [-3.37, 0.0, 3.7, 3.7, 3.7], "r²SCAN+rVV10": [-3.81, 0.0, 3.7, 3.7, 3.7], "optB88-vdW": [-3.37, 0.0, 3.7, 3.7, 3.7], "RPBE": [0.29, 0.29, -11.0, -10.4, -9.9]}, {"step": "Ni(Me-amd)2* → Ni(CH3NC(CH3)NCH2)(Me-amd)* + H*", "rev-vdW-DF2": [-0.22, 0.6, 8.1, 9.0, 9.6], "r²SCAN+rVV10": [-0.15, 0.65, 7.5, 8.5, 9.2], "optB88-vdW": [-0.14, 0.7, 7.0, 8.1, 8.9], "RPBE": [-0.05, 0.75, 6.5, 7.7, 8.5], "bonds_at_the_saddle": "C–H 1.52 Å", "log10_prefactor": 14.3}, {"step": "Ni(CH3NC(CH3)NCH2)(Me-amd)* → Ni(Me-amd)* + CH3NC(CH3)NCH2*", "note": "Its top is the highest of several saddles.", "rev-vdW-DF2": [0.31, 0.99, 4.6, 6.4, 7.7], "r²SCAN+rVV10": [0.08, 0.76, 7.0, 8.5, 9.5], "optB88-vdW": [0.18, 0.97, 4.9, 6.7, 7.9], "RPBE": [-0.65, 0.55, 9.3, 10.3, 11.1], "bonds_at_the_saddle": "Ni–N 2.63 Å", "log10_prefactor": 15.2}, {"step": "Ni(Me-amd)* + O* → NiO(Me-amd)*", "rev-vdW-DF2": [-0.26, 0.13, 11.5, 11.7, 11.9], "r²SCAN+rVV10": [-0.29, 0.13, 11.4, 11.6, 11.8], "optB88-vdW": [-0.22, 0.11, 11.6, 11.8, 12.0], "RPBE": [0.07, 0.14, 11.3, 11.5, 11.7], "bonds_at_the_saddle": "Ni–O 2.39 Å", "log10_prefactor": 12.8}, {"step": "NiO(Me-amd)* → NiO* + Me-amd*", "rev-vdW-DF2": [0.6, 0.78, 5.1, 6.6, 7.6], "r²SCAN+rVV10": [0.51, 0.69, 6.1, 7.4, 8.3], "optB88-vdW": [0.59, 0.75, 5.4, 6.9, 7.9], "RPBE": [0.33, 0.61, 6.9, 8.1, 8.9], "bonds_at_the_saddle": "Ni–N 2.79 Å", "log10_prefactor": 13.5}, {"step": "Me-amd* → CH3NC(CH3)NCH2* + H*", "rev-vdW-DF2": [-0.19, 0.55, 8.7, 9.5, 10.1], "r²SCAN+rVV10": [-0.1, 0.64, 7.8, 8.7, 9.4], "optB88-vdW": [-0.12, 0.65, 7.6, 8.6, 9.3], "RPBE": [-0.04, 0.69, 7.3, 8.3, 9.1], "bonds_at_the_saddle": "C–H 1.52 Å", "log10_prefactor": 14.4}, {"step": "CH3NC(CH3)NCH2* → CH3NC(CH3)NCH* + H*", "times": "2", "rev-vdW-DF2": [-0.09, 0.57, 8.6, 9.4, 10.0], "r²SCAN+rVV10": [-0.03, 0.6, 8.2, 9.1, 9.8], "optB88-vdW": [0.01, 0.68, 7.4, 8.5, 9.2], "RPBE": [0.04, 0.68, 7.4, 8.5, 9.2], "bonds_at_the_saddle": "C–H 1.62 Å", "log10_prefactor": 14.4}, {"step": "CH3NC(CH3)NCH* → CH3NC(CH3)NC* + H*", "times": "2", "rev-vdW-DF2": [-0.38, 0.49, 9.2, 9.9, 10.4], "r²SCAN+rVV10": [-0.22, 0.64, 7.6, 8.6, 9.3], "optB88-vdW": [-0.38, 0.5, 9.0, 9.8, 10.3], "RPBE": [-0.53, 0.31, 11.1, 11.5, 11.7], "bonds_at_the_saddle": "C–H 1.45 Å", "log10_prefactor": 14.2}, {"step": "CH3NC(CH3)NC* → CH2NC(CH3)NC* + H*", "times": "2", "rev-vdW-DF2": [0.06, 0.78, 5.8, 6.9, 7.8], "r²SCAN+rVV10": [0.16, 0.83, 5.2, 6.5, 7.4], "optB88-vdW": [0.13, 0.89, 4.6, 6.0, 6.9], "RPBE": [0.33, 1.03, 3.2, 4.8, 5.9], "bonds_at_the_saddle": "C–H 1.54 Å", "log10_prefactor": 13.8}, {"step": "CH2NC(CH3)NC* → CHNC(CH3)NC* + H*", "times": "2", "rev-vdW-DF2": [-0.18, 0.5, 9.0, 9.7, 10.2], "r²SCAN+rVV10": [-0.24, 0.44, 9.7, 10.3, 10.7], "optB88-vdW": [-0.07, 0.62, 7.7, 8.7, 9.4], "RPBE": [-0.06, 0.67, 7.2, 8.3, 9.0], "bonds_at_the_saddle": "C–H 1.64 Å", "log10_prefactor": 14.1}, {"step": "CHNC(CH3)NC* → CNC(CH3)NC* + H*", "times": "2", "rev-vdW-DF2": [-0.72, 0.18, 13.0, 13.1, 13.1], "r²SCAN+rVV10": [-0.7, 0.17, 13.0, 13.1, 13.1], "optB88-vdW": [-0.7, 0.22, 12.5, 12.8, 12.9], "RPBE": [-0.85, 0.03, 13.0, 13.1, 13.1], "bonds_at_the_saddle": "C–H 1.44 Å", "log10_prefactor": 14.6}, {"step": "NiO* → Ni(s) + O*, as at a kink, with no saddle by assumption", "reaction_energy_eV": {"rev-vdW-DF2": -1.32, "r²SCAN+rVV10": -1.31, "optB88-vdW": -1.27, "RPBE": -1.27}}, {"step": "CNC(CH3)NC* + O* → CNC(CH3)(O)NC*", "times": "2", "rev-vdW-DF2": [1.42, 1.57, -4.1, -1.2, 0.8], "r²SCAN+rVV10": [1.32, 1.46, -2.9, -0.2, 1.7], "optB88-vdW": [1.38, 1.57, -4.1, -1.2, 0.8], "RPBE": [1.51, 1.89, -7.5, -4.0, -1.6], "bonds_at_the_saddle": "C–O 1.76 Å", "log10_prefactor": 12.6}, {"step": "CNC(CH3)(O)NC* → CH3C(O)NC* + CN*", "times": "2", "rev-vdW-DF2": [-0.75, 0.03, 12.8, 12.9, 12.9], "r²SCAN+rVV10": [-0.91, 0.02, 12.9, 13.0, 13.0], "optB88-vdW": [-0.74, 0.01, 13.0, 13.0, 13.1], "RPBE": [-0.84, 0.0, 13.0, 13.1, 13.1], "bonds_at_the_saddle": "C–N 1.74 Å", "log10_prefactor": 13.2}, {"step": "CH3C(O)NC* → CH2C(O)NC* + H*", "times": "2", "rev-vdW-DF2": [0.71, 1.35, -0.7, 1.5, 3.1], "r²SCAN+rVV10": [0.55, 1.29, 0.0, 2.1, 3.5], "optB88-vdW": [0.81, 1.48, -2.0, 0.4, 2.1], "RPBE": [1.25, 1.87, -6.3, -3.1, -0.8], "bonds_at_the_saddle": "C–H 1.47 Å", "log10_prefactor": 13.4}, {"step": "CH2C(O)NC* → CH2CO* + CN*", "times": "2", "rev-vdW-DF2": [-0.09, 0.55, 8.7, 9.6, 10.3], "r²SCAN+rVV10": [-0.23, 0.66, 7.5, 8.7, 9.5], "optB88-vdW": [-0.04, 0.56, 8.6, 9.6, 10.3], "RPBE": [-0.03, 0.46, 9.7, 10.5, 11.0], "bonds_at_the_saddle": "N–C 1.97 Å", "log10_prefactor": 14.5}, {"step": "CH2CO* → CHCO* + H*", "times": "2", "rev-vdW-DF2": [-0.42, 0.43, 10.0, 10.6, 11.0], "r²SCAN+rVV10": [-0.39, 0.49, 9.4, 10.1, 10.6], "optB88-vdW": [-0.33, 0.55, 8.8, 9.6, 10.2], "RPBE": [-0.35, 0.49, 9.4, 10.0, 10.5], "bonds_at_the_saddle": "C–H 1.39 Å", "log10_prefactor": 14.4}, {"step": "CHCO* → CO* + CH*", "times": "2", "rev-vdW-DF2": [-0.83, 0.31, 10.2, 10.8, 11.2], "r²SCAN+rVV10": [-0.58, 0.49, 8.3, 9.2, 9.8], "optB88-vdW": [-0.88, 0.3, 10.3, 10.9, 11.2], "RPBE": [-0.91, 0.24, 10.9, 11.4, 11.7], "bonds_at_the_saddle": "C–C 1.80 Å", "log10_prefactor": 13.5}, {"step": "CO* + O* → CO2*", "times": "2", "rev-vdW-DF2": [1.13, 1.62, -3.8, -0.8, 1.4], "r²SCAN+rVV10": [1.22, 1.52, -2.7, 0.1, 2.1], "optB88-vdW": [1.07, 1.62, -3.7, -0.7, 1.4], "RPBE": [0.49, 1.59, -3.4, -0.5, 1.6], "bonds_at_the_saddle": "O–C 1.59 Å", "log10_prefactor": 13.5}, {"step": "CO2* → CO2(g)", "times": "2", "rev-vdW-DF2": [0.15, 0.15, 12.5, 12.6, 12.7], "r²SCAN+rVV10": [0.22, 0.22, 11.8, 12.0, 12.2], "optB88-vdW": [0.21, 0.21, 11.9, 12.1, 12.3], "RPBE": [-0.08, 0.0, 13.0, 13.1, 13.1], "log10_prefactor": 14.0}, {"step": "2 CH* → C2H2*", "rev-vdW-DF2": [-0.32, 0.75, 5.0, 6.5, 7.4], "r²SCAN+rVV10": [-0.52, 0.66, 6.0, 7.3, 8.1], "optB88-vdW": [-0.28, 0.78, 4.6, 6.1, 7.2], "RPBE": [-0.31, 0.78, 4.7, 6.2, 7.2], "bonds_at_the_saddle": "C–C 1.90 Å", "log10_prefactor": 13.0}, {"step": "C2H2* → CHC* + H*", "rev-vdW-DF2": [0.31, 1.13, 2.9, 4.8, 6.1], "r²SCAN+rVV10": [0.29, 1.13, 2.9, 4.8, 6.2], "optB88-vdW": [0.34, 1.17, 2.4, 4.4, 5.8], "RPBE": [0.39, 1.24, 1.7, 3.9, 5.3], "bonds_at_the_saddle": "C–H 1.77 Å", "log10_prefactor": 14.7}, {"step": "CN* + H* → HCN*", "times": "4", "rev-vdW-DF2": [-0.07, 1.0, 3.3, 5.2, 6.5], "r²SCAN+rVV10": [0.06, 1.1, 2.3, 4.3, 5.7], "optB88-vdW": [-0.07, 1.02, 3.1, 5.0, 6.3], "RPBE": [-0.09, 1.0, 3.3, 5.2, 6.5], "bonds_at_the_saddle": "C–H 1.66 Å", "log10_prefactor": 13.9}, {"step": "HCN* → HCN(g)", "times": "4", "rev-vdW-DF2": [1.7, 1.7, -0.9, 2.2, 4.3], "r²SCAN+rVV10": [1.92, 1.92, -3.2, 0.3, 2.7], "optB88-vdW": [1.55, 1.55, 0.7, 3.5, 5.4], "RPBE": [0.83, 0.83, 8.3, 9.8, 10.8], "log10_prefactor": 17.1}, {"step": "2 H* → H2*, with no saddle by assumption", "times": "13/2", "note": "Many starts of H2* fell apart as they relaxed on the learned potential PET-MAD, so the simulation lets it split and rejoin with no saddle, beside any path that has one. DFT didn't test that.", "reaction_energy_eV": {"rev-vdW-DF2": 0.82, "r²SCAN+rVV10": 0.85, "optB88-vdW": 0.79, "RPBE": 0.76}}, {"step": "H2* → H2(g)", "times": "13/2", "rev-vdW-DF2": [0.26, 0.26, 11.8, 12.2, 12.4], "r²SCAN+rVV10": [0.35, 0.35, 10.9, 11.4, 11.7], "optB88-vdW": [0.2, 0.2, 12.5, 12.7, 12.9], "RPBE": [0.0, 0.0, 13.0, 13.1, 13.1], "log10_prefactor": 14.4}]}, {"dose": "O2", "sum": "4 O2(g) + CHC* → 2 CO2(g) + 1/2 H2(g) + 4 O*", "steps": [{"step": "O2(g) → O2*", "times": "4", "rev-vdW-DF2": [-1.67, 0.0, 5.2, 5.1, 5.1], "r²SCAN+rVV10": [-1.82, 0.0, 5.2, 5.1, 5.1], "optB88-vdW": [-1.73, 0.0, 5.2, 5.1, 5.1], "RPBE": [-0.91, 0.0, 5.2, 5.1, 5.1]}, {"step": "O2* → 2 O*, with no saddle by assumption", "times": "4", "note": "Many starts of O2* fell apart as they relaxed on the learned potential PET-MAD, so the simulation lets it split and rejoin with no saddle, beside any path that has one. DFT didn't test that.", "reaction_energy_eV": {"rev-vdW-DF2": -3.28, "r²SCAN+rVV10": -3.46, "optB88-vdW": -3.27, "RPBE": -3.09}}, {"step": "CHC* + O* → CHCO*", "rev-vdW-DF2": [0.09, 1.81, -5.9, -2.6, -0.2], "r²SCAN+rVV10": [0.19, 1.97, -7.6, -4.0, -1.4], "optB88-vdW": [0.12, 1.82, -6.0, -2.7, -0.3], "RPBE": [-0.1, 1.78, -5.6, -2.3, 0.0], "bonds_at_the_saddle": "C–O 1.85 Å", "log10_prefactor": 13.3}, {"step": "CHCO* → CO* + CH*", "values": "as above"}, {"step": "CH* + O* → HCO*", "rev-vdW-DF2": [0.52, 1.46, -2.2, 0.5, 2.4], "r²SCAN+rVV10": [0.6, 1.5, -2.7, 0.2, 2.1], "optB88-vdW": [0.49, 1.47, -2.3, 0.4, 2.4], "RPBE": [0.38, 1.47, -2.3, 0.5, 2.4], "bonds_at_the_saddle": "C–O 1.78 Å", "log10_prefactor": 13.4}, {"step": "HCO* → CO* + H*", "rev-vdW-DF2": [-1.26, 0.21, 11.3, 11.7, 11.9], "r²SCAN+rVV10": [-1.22, 0.16, 11.8, 12.1, 12.2], "optB88-vdW": [-1.21, 0.25, 10.9, 11.3, 11.6], "RPBE": [-1.31, 0.22, 11.2, 11.6, 11.8], "bonds_at_the_saddle": "C–H 1.17 Å", "log10_prefactor": 13.5}, {"step": "CO* + O* → CO2*", "times": "2", "values": "as above"}, {"step": "CO2* → CO2(g)", "times": "2", "values": "as above"}, {"step": "2 H* → H2*, with no saddle by assumption", "times": "1/2", "values": "as above"}, {"step": "H2* → H2(g)", "times": "1/2", "values": "as above"}]}]}, "competing_reactions": {"fastest_steps_of_each_reactant_and_ligand": {"Ni(Me-amd)2*": [{"step": "Ni(Me-amd)2* → Ni(CH3NC(CH3)NCH2)(Me-amd)* + H*", "values": "as above"}, {"step": "Ni(Me-amd)2* → Ni(Me-amd)* + Me-amd*", "rev-vdW-DF2": [0.27, 0.94, 5.5, 7.3, 8.5], "r²SCAN+rVV10": [0.03, 0.78, 7.2, 8.7, 9.7], "optB88-vdW": [0.16, 0.85, 6.5, 8.1, 9.2], "RPBE": [-0.67, 0.32, 12.1, 12.7, 13.1], "bonds_at_the_saddle": "Ni–N 2.97 Å", "log10_prefactor": 15.6}, {"step": "Ni(Me-amd)2* + O* → Ni(CH3NC(CH3)NCH2)(Me-amd)* + OH*", "rev-vdW-DF2": [0.0, 1.1, 2.9, 4.7, 6.0], "r²SCAN+rVV10": [-0.11, 1.01, 3.8, 5.5, 6.7], "optB88-vdW": [0.04, 1.13, 2.5, 4.4, 5.7], "RPBE": [0.13, 1.23, 1.5, 3.6, 5.0], "bonds_at_the_saddle": "C–H 1.63 Å, H–O 1.07 Å", "log10_prefactor": 14.4}, {"step": "Ni(Me-amd)2* → Ni(Me-amd)2(g)", "rev-vdW-DF2": [3.37, 3.37, -11.2, -5.0, -0.6], "r²SCAN+rVV10": [3.81, 3.81, -15.9, -8.9, -4.0], "optB88-vdW": [3.37, 3.37, -11.2, -5.0, -0.7], "RPBE": [-0.29, 0.0, 13.0, 13.1, 13.1], "log10_prefactor": 24.6}], "O2*": [{"step": "O2* → 2 O*", "rev-vdW-DF2": [-3.28, 0.04, 12.4, 12.4, 12.5], "r²SCAN+rVV10": [-3.46, 0.01, 12.7, 12.7, 12.7], "optB88-vdW": [-3.27, 0.04, 12.3, 12.4, 12.4], "RPBE": [-3.09, 0.07, 12.0, 12.1, 12.2], "bonds_at_the_saddle": "O–O 1.51 Å", "log10_prefactor": 12.7}, {"step": "O2* → O2(g)", "rev-vdW-DF2": [1.67, 1.67, -0.8, 2.2, 4.2], "r²SCAN+rVV10": [1.82, 1.82, -2.5, 0.8, 3.1], "optB88-vdW": [1.73, 1.73, -1.4, 1.7, 3.8], "RPBE": [0.91, 0.91, 7.3, 8.9, 10.0], "log10_prefactor": 16.9}], "NH3*": [{"step": "NH3* → NH3(g)", "rev-vdW-DF2": [0.98, 0.98, 5.8, 7.3, 8.4], "r²SCAN+rVV10": [1.05, 1.05, 5.0, 6.7, 7.9], "optB88-vdW": [0.99, 0.99, 5.7, 7.3, 8.4], "RPBE": [0.47, 0.47, 11.1, 11.8, 12.2], "log10_prefactor": 15.9}, {"step": "NH3* + N* → NH2* + NH*", "rev-vdW-DF2": [-0.27, 0.93, 3.7, 5.1, 6.2], "r²SCAN+rVV10": [-0.42, 0.9, 4.0, 5.3, 6.3], "optB88-vdW": [-0.25, 0.94, 3.6, 5.1, 6.1], "RPBE": [-0.13, 0.98, 3.1, 4.7, 5.7], "bonds_at_the_saddle": "N–H 1.16 Å, N–H 1.55 Å", "log10_prefactor": 13.3}, {"step": "Me-amd* + NH3* → HMe-amd* + NH2*", "rev-vdW-DF2": [0.3, 0.81, 3.6, 4.8, 5.6], "r²SCAN+rVV10": [0.4, 0.98, 1.8, 3.3, 4.3], "optB88-vdW": [0.36, 0.85, 3.2, 4.4, 5.3], "RPBE": [0.68, 1.19, -0.5, 1.4, 2.7], "bonds_at_the_saddle": "N–H 1.45 Å, N–H 1.19 Å", "log10_prefactor": 11.9}, {"step": "NH3* → NH2* + H*", "rev-vdW-DF2": [0.02, 1.26, 0.5, 2.5, 4.0], "r²SCAN+rVV10": [-0.06, 1.28, 0.3, 2.4, 3.9], "optB88-vdW": [0.07, 1.32, -0.2, 2.0, 3.5], "RPBE": [0.22, 1.45, -1.5, 0.9, 2.6], "bonds_at_the_saddle": "N–H 1.50 Å", "log10_prefactor": 13.6}], "Me-amd*": [{"step": "Me-amd* → CH3NC(CH3)NCH2* + H*", "values": "as above"}, {"step": "Me-amd* + NH3* → HMe-amd* + NH2*", "values": "as above"}, {"step": "Me-amd* + O* → CH3NC(CH3)NCH2* + OH*", "rev-vdW-DF2": [0.03, 1.16, 1.2, 3.1, 4.4], "r²SCAN+rVV10": [-0.07, 1.2, 0.9, 2.8, 4.1], "optB88-vdW": [0.07, 1.23, 0.5, 2.5, 3.9], "RPBE": [0.14, 1.5, -2.4, 0.1, 1.9], "bonds_at_the_saddle": "C–H 1.44 Å, H–O 1.17 Å", "log10_prefactor": 13.3}]}, "the_precursor_alone": {"about": "One dose and purge of the precursor on the clean face at 400 °C, in rev-vdW-DF2's simulation.", "gases_given_off_less_taken_up_per_nm2": {"H2(g)": 17, "HCN(g)": 9.5, "Ni(Me-amd)2(g)": -2.4, "C2H2(g)": 0.02}, "left_on_each_nm2": {"C2*": 4.7, "C*": 0.093}, "one_of_its_routes": "Ni(Me-amd)2(g) → Ni(s) + 4 HCN(g) + 7 H2(g) + 2 C2*", "steps": [{"step": "Ni(Me-amd)2(g) → Ni(Me-amd)2*", "values": "as above"}, {"step": "Ni(Me-amd)2* → Ni(CH3NC(CH3)NCH2)(Me-amd)* + H*", "values": "as above"}, {"step": "Ni(CH3NC(CH3)NCH2)(Me-amd)* → Ni(Me-amd)* + CH3NC(CH3)NCH2*", "values": "as above"}, {"step": "Ni(Me-amd)* → Ni* + Me-amd*", "rev-vdW-DF2": [0.19, 0.41, 8.8, 9.5, 10.0], "r²SCAN+rVV10": [0.18, 0.51, 7.7, 8.6, 9.3], "optB88-vdW": [0.21, 0.4, 8.9, 9.6, 10.1], "RPBE": [0.19, 0.33, 9.6, 10.2, 10.6], "bonds_at_the_saddle": "Ni–N 3.47 Å", "log10_prefactor": 13.1}, {"step": "Me-amd* → CH3NC(CH3)NCH2* + H*", "values": "as above"}, {"step": "CH3NC(CH3)NCH2* → CH3NC(CH3)NCH* + H*", "times": "2", "values": "as above"}, {"step": "CH3NC(CH3)NCH* → CH3NC(CH3)NC* + H*", "times": "2", "values": "as above"}, {"step": "CH3NC(CH3)NC* → CH2NC(CH3)NC* + H*", "times": "2", "values": "as above"}, {"step": "CH2NC(CH3)NC* → CHNC(CH3)NC* + H*", "times": "2", "values": "as above"}, {"step": "CHNC(CH3)NC* → CNC(CH3)NC* + H*", "times": "2", "values": "as above"}, {"step": "CNC(CH3)NC* → CNC(CH2)NC* + H*", "times": "2", "rev-vdW-DF2": [0.64, 1.73, -4.0, -1.2, 0.9], "r²SCAN+rVV10": [0.63, 1.79, -4.7, -1.7, 0.4], "optB88-vdW": [0.65, 1.74, -4.2, -1.3, 0.8], "RPBE": [0.76, 2.08, -7.8, -4.3, -1.8], "bonds_at_the_saddle": "C–H 1.83 Å", "log10_prefactor": 14.0}, {"step": "CNC(CH2)NC* → CH2CNC* + CN*", "times": "2", "rev-vdW-DF2": [0.76, 1.44, -1.5, 1.1, 2.8], "r²SCAN+rVV10": [0.4, 1.38, -0.8, 1.6, 3.3], "optB88-vdW": [0.84, 1.5, -2.1, 0.6, 2.4], "RPBE": [1.3, 1.95, -6.9, -3.4, -0.9], "bonds_at_the_saddle": "C–N 1.92 Å", "log10_prefactor": 13.8}, {"step": "CH2CNC* → CH2C* + CN*", "times": "2", "rev-vdW-DF2": [-0.59, 0.42, 9.3, 10.0, 10.6], "r²SCAN+rVV10": [-0.79, 0.41, 9.4, 10.2, 10.7], "optB88-vdW": [-0.61, 0.4, 9.5, 10.2, 10.7], "RPBE": [-0.59, 0.4, 9.5, 10.3, 10.8], "bonds_at_the_saddle": "N–C 1.84 Å", "log10_prefactor": 13.7}, {"step": "CH2C* → CHC* + H*", "times": "2", "rev-vdW-DF2": [-0.03, 0.84, 5.4, 6.7, 7.6], "r²SCAN+rVV10": [-0.11, 0.75, 6.3, 7.5, 8.3], "optB88-vdW": [0.08, 0.96, 4.1, 5.6, 6.7], "RPBE": [0.16, 1.01, 3.6, 5.2, 6.4], "bonds_at_the_saddle": "C–H 1.34 Å", "log10_prefactor": 14.1}, {"step": "CHC* → C2* + H*", "times": "2", "rev-vdW-DF2": [0.51, 1.3, 1.0, 3.1, 4.7], "r²SCAN+rVV10": [0.42, 1.28, 1.2, 3.3, 4.8], "optB88-vdW": [0.53, 1.35, 0.4, 2.6, 4.2], "RPBE": [0.57, 1.35, 0.4, 2.7, 4.3], "bonds_at_the_saddle": "C–H 1.46 Å", "log10_prefactor": 14.5}, {"step": "CN* + H* → HCN*", "times": "4", "values": "as above"}, {"step": "HCN* → HCN(g)", "times": "4", "values": "as above"}, {"step": "2 H* → H2*, with no saddle by assumption", "times": "7", "values": "as above"}, {"step": "H2* → H2(g)", "times": "7", "values": "as above"}, {"step": "Ni* → Ni(s)", "reaction_energy_eV": {"rev-vdW-DF2": -1.17, "r²SCAN+rVV10": -1.26, "optB88-vdW": -1.11, "RPBE": -1.05}}]}, "by_thermodynamics": {"about": "Each reactant's most favourable overall reaction by itself or with the film, whatever its rate, among the calculated solids and this network's gases, by rev-vdW-DF2's free energy at 300 °C.", "Ni(Me-amd)2": {"reaction": "Ni(Me-amd)2(g) → Ni(s) + 7/2 C(s) + 2 N2(g) + 9/2 CH4(g)", "electronic energy, and free energy at 200, 300 and 400 °C with each gas at 1 bar, in eV": {"rev-vdW-DF2": [-3.62, -7.42, -8.11, -8.79], "r²SCAN+rVV10": [-3.66, -7.45, -8.15, -8.83], "optB88-vdW": [-3.75, -7.54, -8.24, -8.92], "RPBE": [-4.39, -8.19, -8.88, -9.56]}, "agreement": "The functionals agree on the sign at 300 °C, where they differ by up to 0.77 eV, or 9% of its mean size."}, "O2": {"reaction": "2 Ni(s) + O2(g) → 2 NiO(s)", "electronic energy, and free energy at 200, 300 and 400 °C with each gas at 1 bar, in eV": {"rev-vdW-DF2": [-2.99, -2.14, -1.96, -1.79], "r²SCAN+rVV10": [-5.02, -4.16, -3.99, -3.82], "optB88-vdW": [-3.4, -2.54, -2.37, -2.2], "RPBE": [-2.08, -1.22, -1.05, -0.88]}, "agreement": "The functionals agree on the sign at 300 °C, where they differ by up to 2.94 eV, or 126% of its mean size."}, "NH3": {"reaction": "NH3(g) → 3/2 H2(g) + 1/2 N2(g)", "electronic energy, and free energy at 200, 300 and 400 °C with each gas at 1 bar, in eV": {"rev-vdW-DF2": [0.84, -0.01, -0.12, -0.24], "r²SCAN+rVV10": [0.99, 0.14, 0.03, -0.09], "optB88-vdW": [0.77, -0.08, -0.19, -0.31], "RPBE": [0.8, -0.05, -0.16, -0.28]}, "agreement": "The functionals disagree on the sign at 300 °C, where they differ by up to 0.22 eV, or 176% of its mean size."}}, "decomposition_in_the_gas": {"method": "Single points in Gaussian bases in our DFT code, on PBE0-D3(BJ) structures, for the single steps that a search with the learned potential OrbMol-v2 found likeliest. Saddles have transition-state theory's rates, and bonds that break without one a ceiling, from rejoining at every collision. The rates are for 10 Pa of the vapour in 100 Pa of N2, and are forward ones alone, so less is lost where the products rejoin. Surfaces, chains and routes of several steps aren't counted, and can be far faster. Against 5 measured rates of silanes' and aluminium alkyls' eliminations at high pressure, the rates were off by a mean factor of 18.1 in ωB97M-V, 19.8 in PBE0-D3(BJ) and 86.0 in r²SCAN-D4. As free-energy barriers, in ωB97M-V, 8 differences between them of over 0.2 eV (0.68 on average) were 29% off, and 100% had the right sign. So ωB97M-V missed our pass mark (tenfold, with differences under 50% off and 85% right in sign). No transition metal's rate was checked, nor the slowing at low pressure. These rates aren't in the simulation.", "Ni(Me-amd)2": {"fastest_at_400_°C": "Ni(Me-amd)2 → NiH(Me-amd) + CH3NC(CH3)NCH2", "doubts": ["Some of these results are doubtful; see the notes after them."], "log10 of a ceiling on the calculated channels' forward rate per second at 200, 300 and 400 °C": {"ωB97M-V": [-7.4, -2.3, 1.3], "PBE0-D3(BJ)": [-8.8, -3.4, 0.4], "r²SCAN-D4": [-7.5, -3.5, -0.3], "ωB97M(2)": [-10.5, -4.7, -1.8], "CCSD(T)": [-9.3, -5.1, -1.8]}, "notes_on_the_results": {"doubts": ["The fastest channel, Ni(Me-amd)2 → NiH(Me-amd) + CH3NC(CH3)NCH2, needs a change of spin, so its real rate may be lower by many powers of ten.", "ωB97M-V's energy of Ni(Me-amd)2 → NiH(Me-amd) + CH3NC(CH3)NCH2 is 43 kJ/mol below CCSD(T)'s 326 (both electronic), so the main value is unsure.", "The energy of Ni(Me-amd)2 → NiH(Me-amd) + CH3NC(CH3)NCH2 by ωB97M(2) lies 43 kJ/mol outside the other functionals' 283 to 305 (all electronic). Either side may be wrong."]}}, "O2": {"fastest_at_400_°C": "O2 → 2 O", "log10 of a ceiling on the calculated channels' forward rate per second at 200, 300 and 400 °C": {"ωB97M-V": [-48.3, -38.7, -32.0], "PBE0-D3(BJ)": [-49.1, -39.4, -32.5], "r²SCAN-D4": [-51.4, -41.2, -34.1], "ωB97M(2)": [-47.9, -38.4, -31.7], "CCSD(T)": [-45.8, -36.6, -30.2]}}, "NH3": {"fastest_at_400_°C": "NH3 → NH2 + H", "log10 of a ceiling on the calculated channels' forward rate per second at 200, 300 and 400 °C": {"ωB97M-V": [-38.2, -29.6, -23.6], "PBE0-D3(BJ)": [-36.8, -28.6, -22.7], "r²SCAN-D4": [-36.3, -28.1, -22.3], "ωB97M(2)": [-38.4, -29.8, -23.8], "CCSD(T)": [-37.9, -29.4, -23.5]}}}}, "simulated_growth": {"about": "Simulated every 25 °C. Growth is the metal's atoms a nm² in the last cycle, and counts from 0.15. It's unlimited, as in chemical vapour deposition, if it's over 30 or if a dose of the precursor by itself still deposits over a quarter as much after 200 to 1,900 s of it, on the shared steps, which lack any traps or routes that this cycle's add. That deposit may then still be changing, by tenfold or more. What one reactant deposits otherwise is named at about that share, and etching is a net loss of the metal. Such rates assume an endless supply of gas. Self-limited growth needn't be saturated, since the cycle may clear the residues that stop a reactant by itself. A window is where growth is self-limited, the metal's share of the deposit is within 9 at.% of the film's, the precursor doesn't go on depositing with its residues, and no foreign solid is named. One is named only if it's favoured at the end of every dose (in unlimited growth, of the precursor's), among the elements and the incomplete set of compounds, nearly all binary, that were calculated. The face also has to hold over one atom a nm² of each of its foreign elements, even if only in whole ligands, so a solid may be favoured within a window too. Of several, the one that gains most for each of its atoms is named, though another may be more stable. All four functionals put every checked deposition from a halide, a carbonyl or RuO4 too far uphill, by about half of its enthalpy's mean size, so a lack of growth, or etching, may be false even where they agree.", "doubt": "With no Hubbard U, rev-vdW-DF2 forms NiO from its elements with a static energy of -1.50 eV, 40% less in size than r²SCAN+rVV10's -2.51, so it may miss an oxide. The precursor's carbon has no sink in the model's main runs, so any that stays shuts the face, and limits the growth by assumption. A lack of deposition by the precursor alone, or a window's upper end, is therefore no sign that it's stable. In the other limit, if its carbon can also become graphite with no barrier, which may be too easy, the precursor alone first goes on depositing at 300 °C in rev-vdW-DF2. Only bare C atoms and chains become graphite, so any other fragments can jam the face, and delay that by over 100 K. NiO leaves as fast as its vapour pressure in the model allows at 550 to 650 °C in RPBE. That rate is an upper bound, and the pressure can be several powers of ten off, so any etching, onset or end of growth there is unsure. Near or below the simulated amounts of CN* and O*, DFT's layers rebuild the face or react, so their saturation is unsure, and a real face may go on reacting.", "rev-vdW-DF2": {"outcomes": {"50 to 125 °C": "no growth of Ni, with solid NiO favoured", "150 to 650 °C": "self-limited growth"}, "°C": [100, 150, 200, 250, 300, 350, 400], "Ni in a cycle": [0, 1.9, 2.2, 2.3, 2.4, 3.0, 3.7], "Ni from the precursor alone, with no sink for its carbon": [0, 0, 0, 0, 0, 0, 0], "Ni from the precursor alone, if its residues can form solids, and its carbon graphite, with no barrier": [0, 0, 0, 0.014, 0.46, 2.5, 13], "C left in broken ligands by its first dose": [12, 12, 12, 12, 11, 7.5, 9.5], "at_125_°C_where_the_cycles_give_no_growth": {"left_on_each_nm2": {"O*": 10, "NiO(Me-amd)*": 1.6, "CN*": 1.5}}}, "r²SCAN+rVV10": {"outcomes": {"50 to 250 °C": "no growth of Ni, with solid NiO favoured", "275 to 650 °C": "self-limited growth"}, "°C": [100, 150, 200, 250, 300, 350, 400], "Ni in a cycle": [0, 0, 0, 0, 1.6, 1.8, 2.9], "Ni from the precursor alone, with no sink for its carbon": [0, 0, 0, 0, 0, 0, 0], "Ni from the precursor alone, if its residues can form solids, and its carbon graphite, with no barrier": [0, 0, 0, 0.0083, 0.18, 1.8, 8.4], "C left in broken ligands by its first dose": [15, 15, 15, 14, 12, 9.0, 9.4], "at_250_°C_where_the_cycles_give_no_growth": {"left_on_each_nm2": {"O*": 11, "CN*": 4.9, "NiO(Me-amd)*": 0.34}, "most_limiting_step": "CN* + H* → HCN*, in the dose and purge of NH3. Its barrier on the bare face is 1.10 eV. Made ten times faster both ways, it raises the growth a few cycles later from 1.9e-06 to 2.6, the most of 2 tried that pile up no residue. Over the last 20 of 200 more cycles the mean growth is 2.6 with that haste, and 7.5e-06 without."}}, "optB88-vdW": {"outcomes": {"50 to 125 °C": "no growth of Ni, with solid NiO favoured", "150 °C": "self-limited growth, with solid NiO favoured", "175 to 650 °C": "self-limited growth"}, "°C": [100, 150, 200, 250, 300, 350, 400], "Ni in a cycle": [0, 0.98, 2.1, 2.6, 2.7, 2.8, 3.6], "Ni from the precursor alone, with no sink for its carbon": [0, 0, 0, 0, 0.017, 0, 0], "Ni from the precursor alone, if its residues can form solids, and its carbon graphite, with no barrier": [0, 0, 0, 0.0057, 0.35, 2.0, 8.5], "C left in broken ligands by its first dose": [12, 12, 12, 12, 11, 7.1, 9.4], "at_125_°C_where_the_cycles_give_no_growth": {"left_on_each_nm2": {"O*": 11, "CN*": 4.8, "NiO(Me-amd)*": 0.63}}}, "RPBE": {"outcomes": {"50 to 200 °C": "no growth of Ni, with solid NiO favoured", "225 to 575 °C": "no growth of Ni", "600 to 650 °C": "etching"}, "°C": [100, 150, 200, 250, 300, 350, 400], "Ni in a cycle": [0, 0, 0, 0, 0, 0, 0], "Ni from the precursor alone, with no sink for its carbon": [0, 0, 0, 0, 0, 0, 0], "Ni from the precursor alone, if its residues can form solids, and its carbon graphite, with no barrier": [0, 0, 0, 0, 0, 0, 0], "C left in broken ligands by its first dose": [0, 0, 0, 0, 0, 0, 0], "at_400_°C_where_the_cycles_give_no_growth": {"left_on_each_nm2": {"O*": 5.2}}}, "rev-vdW-DF2, if every adsorbate crowds every other": {"50 to 175 °C": "no growth of Ni, with solid NiO favoured", "200 to 275 °C": "no growth of Ni, with solid C favoured", "300 to 325 °C": "self-limited growth, with solid Ni3N (which is unstable to its elements at 300 °C, and so stands for an impure film) favoured", "350 to 375 °C": "no growth of Ni", "400 to 650 °C": "self-limited growth"}}, "one_simulated_cycle": {"about": "Cycle 4 of rev-vdW-DF2's simulation at 275 °C, on each nm². Only the largest amounts are given.", "doses": [{"dose": "Ni(Me-amd)2", "gases_given_off_less_taken_up": {"H2(g)": 11, "HCN(g)": 9.2, "Ni(Me-amd)2(g)": -2.4, "H2O(g)": 1.3, "CO(g)": 1.2, "CO2(g)": 0.94, "CH2CO(g)": 0.38}, "left_after_its_purge": {"O*": 4.7, "CNC(CH3)NC*": 2.2, "C2*": 0.5, "CHC*": 0.41, "CNC(CH2)NC*": 0.17, "CN*": 0.16}}, {"dose": "O2", "gases_given_off_less_taken_up": {"O2(g)": -10, "CO2(g)": 6.5, "H2O(g)": 3.1, "H2(g)": 0.4, "HCN(g)": 0.16}, "left_after_its_purge": {"O*": 9.5, "CN*": 4.7}}, {"dose": "NH3", "gases_given_off_less_taken_up": {}, "left_after_its_purge": {"O*": 9.5, "CN*": 4.7}}]}, "simulated_window_up_to_400_°C": {"rev-vdW-DF2": "150 to 400 °C", "r²SCAN+rVV10": "275 to 400 °C", "optB88-vdW": "175 to 400 °C", "RPBE": "none", "agreement": "The functionals disagree on whether there is one.", "rev-vdW-DF2, if every adsorbate crowds every other": "400 °C", "what the precursor's own deposition leaves of each window if its carbon can also become graphite with no barrier": {"rev-vdW-DF2": "150 to 300 °C", "r²SCAN+rVV10": "275 to 300 °C", "optB88-vdW": "175 to 300 °C"}, "caveat": "Within rev-vdW-DF2's window, a long dose of the precursor by itself favours solid C. It might go on decomposing on that solid, which the model can't show, so a real window may end far lower.", "solids_within_a_cycle": "At 275 °C rev-vdW-DF2 favours solid C after Ni(Me-amd)2, by 1.01 eV an atom; and NiO after O2, by 0.42 eV an atom; and NiO after NH3, by 0.14 eV an atom. The model keeps such atoms on top, for another dose to remove, so a real film may be less pure, or that solid.", "self-limited growth, without the window's other conditions": {"rev-vdW-DF2": "150 to 400 °C", "r²SCAN+rVV10": "275 to 400 °C", "optB88-vdW": "150 to 400 °C", "RPBE": "none"}}}